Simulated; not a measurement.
{"formula": "Sr2Ca3Mg4", "space_group": "P-3m1", "property": "optical response and colour of a metal", "method": {"name": "r²SCAN", "program": "dft", "known_error": "In our tests on 21 metals, its reflectance near 633 nm missed the measured one by 4 percentage points in the median, but by 19 to 28 in copper, TiN and AuAl₂, and in an earlier test by 38 in VN."}, "notes": ["The spectrum is that of independent particles, without local fields or spin–orbit coupling. The free electrons' damping isn't calculated, but taken as 0.1 eV. The transitions between bands are smeared by 0.1 eV, and their lifetimes, which would smooth peaks and dips, are left out.", "A reflectance is a flat surface's at normal incidence, and the colour is that of its mirror reflection in daylight. They and ε are means over polarisations. The film is free-standing and has that mean ε, and the sunlight is AM1.5G. The sphere is far smaller than the wavelength, and a value for a range is a mean over photon energy.", "The lowest plasmon is taken as the first energy at which ε₁ rises through zero with an ε₂ under 2, or under 5 if that zero is sharp. The strongest peak of energy loss can lie far higher. Over 8 eV ε₁ often grazes zero, so the plasmon can be many eV wide, and another zero could have counted. Its energy hasn't been tested against measurement."], "values": {"unscreened_plasma_energy_of_free_electrons_eV": 4.09, "least_unscreened_plasma_energy_over_polarisations_eV": 3.97, "polarisation_of_plasmon_and_onset": "none, as they are those of the mean ε", "lowest_plasmon_eV": 9.13, "interband_onset_eV": null, "reflectance_percent": {"450 nm": 57, "550 nm": 62, "633 nm": 65, "650 nm": 66}, "permittivity_at_633_nm": {"ε1": -7.2, "ε2": 7.1}, "interband_ε2": {"0.5 eV": 52, "0.75 eV": 28, "1 eV": 24, "1.25 eV": 13, "1.5 eV": 7.9, "2 eV": 6.8, "3 eV": 4.2, "5 eV": 2.2}, "plasmonic_quality_−ε1/ε2_at_633_nm": 1.0, "colour_CIELAB": {"L*": 83, "a*": 0, "b*": 5, "C*": 5}, "sunlight_absorbed_by_an_opaque_piece_percent": 29, "daylight_through_a_10_nm_film_percent": 49, "width_of_hyperbolic_range_eV": 0.0, "absorption_of_a_small_sphere_in_water_um2_per_um3": {"400 to 700 nm": 44, "700 to 1350 nm": 6.2}, "mean_interband_ε2_from_800_to_2500_nm": 22}, "structure": {"cell": {"a": 5.837, "c": 10.79}, "sites": [["Sr", "2d", "1/3", "2/3", 0.214], ["Ca", "1a", 0, 0, 0], ["Ca", "2d", "1/3", "2/3", 0.5779], ["Mg", "2c", 0, 0, 0.3542], ["Mg", "2d", "1/3", "2/3", 0.8976]], "relaxed_in": "r²SCAN", "starting_structure": "a calculated one from the Alexandria database"}, "ground_state": {"method": "r²SCAN", "program": "dft", "energy_above_hull_meV_per_atom": 63, "magnetic_order": "none"}, "notes_on_the_results": {"notes": ["The free electrons' plasma energy is 4.09 eV (4.0 across c and 4.3 along c). With the transitions between bands, the lowest plasmon lies at 9.13 eV, where the mean ε₁ rises through zero and ε₂, with the free electrons' part, is 0.21.", "The mean ε₂ of the transitions between bands is already over 1 at 0.3 eV, the lowest energy that is looked at, so no onset is given. A clear window, in which it stays under 1 just above the plasmon, is looked for only where the plasmon lies under 5 eV.", "At 633 nm, by axis, ε is −5.6 + 8.5i across c and −10 + 4.2i along c. Depending on the polarisation, it reflects 58% across c and 81% along c, a contrast of 24 points by the unrounded values.", "Between 0.5 and 5 eV, a small sphere of it in water absorbs with its most prominent peak at 4.02 eV, where its cross-section for each volume is 143 μm² per μm³ and ε is −2.8 + 2.3i for the polarisation that absorbs most. The sphere's plasmon needs ε₁ near −3.5 and a small ε₂."]}, "run_times": {"this_property": ["r²SCAN single point with independent-particle optics (9 atoms, 243 k-points, 157 bands, k·p interpolation between the k-points): 84 s on 4 vCPUs (AMD EPYC)."]}}